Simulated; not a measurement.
{"formula": "Sr2Ag3In4Ga", "space_group": "P-4m2", "property": "plasma frequency and Fermi velocity", "method": {"name": "r²SCAN", "program": "The DFT code and BoltzTraP2 26.3.1", "known_error": "In our tests on 28 metals, its plasma frequencies missed the measured ones by 13% in the median and were mostly too high, most of all in the magnets Fe and FeSn, at 1.7 and 2.6 times the measured."}, "notes": ["BoltzTraP2 interpolated the bands from 216 irreducible k-points. The sums over the Fermi surface are at 300 K, without spin–orbit coupling. The plasma frequency is Drude's, unscreened. All electrons are taken to have one mean free path λ, which isn't calculated. Correlations that make electrons heavier are left out."], "values": {"plasma_frequency_eV": 5.1, "rms_fermi_velocity_1e5_m_per_s": 7.71, "resistivity_times_mean_free_path_1e-16_ohm_m2": 15.1, "lowest_plasma_frequency_eV": 3.94, "highest_plasma_frequency_eV": 5.59, "resistivity_times_mean_free_path_along_best_axis_1e-16_ohm_m2": 12.5, "resistivity_times_mean_free_path_along_worst_axis_1e-16_ohm_m2": 26.0}, "structure": {"cell": {"a": 4.607, "c": 11.875}, "sites": [["Sr", "2g", 0, 0.5, 0.2461], ["Ag", "1a", 0, 0, 0], ["Ag", "2g", 0, 0.5, 0.6392], ["In", "1c", 0.5, 0.5, 0.5], ["In", "1d", 0, 0, 0.5], ["In", "2g", 0, 0.5, 0.8687], ["Ga", "1b", 0.5, 0.5, 0]], "relaxed_in": "r²SCAN", "starting_structure": "a calculated one from the Alexandria database"}, "ground_state": {"method": "r²SCAN", "program": "dft", "energy_above_hull_meV_per_atom": 36, "magnetic_order": "none"}, "notes_on_the_results": {"notes": ["The plasma frequency is 5.59 eV in the ab plane and 3.94 along c, with a root mean square of 5.10. On their own k-mesh, these sums have 0.42 states per eV and atom at the Fermi level.", "The resistivity times λ is 12.5 × 10⁻¹⁶ Ω m² in the ab plane and 26.0 along c, with a harmonic mean of 15.1."]}, "run_times": {"this_property": ["r²SCAN single point with band energies (10 atoms, 196 k-points, bands at 40 k-points): 33 s on 4 vCPUs (AMD EPYC).", "r²SCAN single point with band energies, 4 runs (10 atoms, 196 k-points): from 15 s (bands at 92 k-points) to 47 s (bands at 320 k-points) on 16 vCPUs (AMD EPYC), summing to 2.1 min.", "BoltzTraP2, band interpolation and Boltzmann transport, 3 runs (10 atoms, 7 bands): from 6 s (40 irreducible k-points) to 8 s (216 irreducible k-points) on 4 vCPUs (AMD EPYC), summing to 21 s.", "Together these used 37 vCPU-minutes."]}}